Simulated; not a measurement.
{"formula": "C18H17FN2O", "space_group": "P-1", "property": "effective masses", "method": {"name": "r²SCAN+rVV10 without spin–orbit coupling or phonons, as the bare bands' conductivity masses, averaged over each edge's carriers at 300 K", "program": "The DFT code and BoltzTraP2 26.3.1"}, "notes": ["A carrier's mass is the harmonic mean over directions.", "The distance to the next band is the least at one k-point, among the states within 0.1 eV of the edge.", "A density-of-states mass gives the effective density of states at 300 K, and can lie under the conductivity mass where a band isn't parabolic.", "Values are capped at 50 mₑ. A heavier mass is only rough, and the interpolation's noise can make it far too light.", "Coordinates of k are in the reciprocal axes of the conventional cell.", "The remaining notes are on the crystal's structure and ground state.", "In a crystal of molecules, the gap in r²SCAN+rVV10 was typically 35 to 45% narrower than by G₀W₀ in our tests."], "caution": "The crystal's structure or ground state is in some doubt; see the notes after the results.", "values": {"electron_mass_mₑ": 8.0, "electron_masses_by_direction_mₑ": {"along a": 3.9, "at 2° from c": 9.0, "normal to the ac plane": "over 50"}, "electron_density_of_states_mass_mₑ": 6.6, "effective_density_of_conduction_states_at_300_K_per_cm3": 4.3e+20, "conduction_bottom_at": "zone-boundary point k = (0, 0, 0.5)", "distance_to_the_next_conduction_band_eV": 0.07, "hole_mass_mₑ": 16, "hole_masses_by_direction_mₑ": {"at 4° from the normal to the bc plane": 7.0, "at 7° from the normal to the ac plane": 28, "at 6° from c": "over 50"}, "hole_density_of_states_mass_mₑ": 8.6, "effective_density_of_valence_states_at_300_K_per_cm3": 6.3e+20, "valence_top_at": "zone-boundary point k = (0, 0, 0.5)", "distance_to_the_next_valence_band_eV": 0.17}, "structure": {"cell": {"a": 7.626, "b": 9.31, "c": 10.615, "alpha": 107.17, "beta": 87.83, "gamma": 91.67}, "sites": [["C", "2i", 0.0537, 0.1888, 0.1633], ["C", "2i", 0.0571, 0.097, 0.2458], ["C", "2i", 0.1451, 0.7613, 0.2054], ["C", "2i", 0.1998, 0.2789, 0.1517], ["C", "2i", 0.217, 0.3054, 0.61], ["C", "2i", 0.209, 0.0941, 0.3137], ["C", "2i", 0.1903, 0.8394, 0.3436], ["C", "2i", 0.2303, 0.4371, 0.7138], ["C", "2i", 0.2372, 0.8915, 0.8955], ["C", "2i", 0.2305, 0.784, 0.4452], ["C", "2i", 0.228, 0.6256, 0.4485], ["C", "2i", 0.2657, 0.0252, 0.5209], ["C", "2i", 0.29, 0.1719, 0.6177], ["C", "2i", 0.3176, 0.4339, 0.8247], ["C", "2i", 0.3486, 0.2749, 0.2216], ["C", "2i", 0.3561, 0.1817, 0.3025], ["C", "2i", 0.3802, 0.1752, 0.7313], ["C", "2i", 0.3947, 0.3056, 0.8354], ["H", "2i", 0.0564, 0.9688, 0.7393], ["H", "2i", 0.0077, 0.7738, 0.1851], ["H", "2i", 0.1446, 0.3063, 0.5246], ["H", "2i", 0.1706, 0.5403, 0.7112], ["H", "2i", 0.1692, 0.6416, 0.1839], ["H", "2i", 0.1936, 0.3498, 0.0874], ["H", "2i", 0.1379, 0.6116, 0.527], ["H", "2i", 0.2085, 1.0115, 0.9311], ["H", "2i", 0.186, 0.5479, 0.3557], ["H", "2i", 0.2246, 0.8031, 0.1356], ["H", "2i", 0.2842, 0.8629, 0.7927], ["H", "2i", 0.3364, 0.8655, 0.9561], ["H", "2i", 0.358, 0.5918, 0.4686], ["H", "2i", 0.4614, 0.3452, 0.2128], ["H", "2i", 0.4382, 0.0727, 0.7371], ["H", "2i", 0.4729, 0.1764, 0.3561], ["H", "2i", 0.464, 0.309, 0.9233], ["O", "2i", 0.0859, 0.8029, 0.909], ["N", "2i", 0.2135, 0.9946, 0.3927], ["N", "2i", 0.2761, 0.899, 0.5534], ["F", "2i", 0.3278, 0.5609, 0.9274]], "relaxed_in": "r²SCAN+rVV10", "starting_structure": "a measured one from the Crystallography Open Database"}, "ground_state": {"method": "r²SCAN+rVV10", "program": "dft", "energy_above_hull_meV_per_atom": 213, "magnetic_order": "none"}, "notes_on_the_results": {"notes": ["Electrons, whose edge lies at the zone-boundary point k = (0, 0, 0.5): 3.85 mₑ along a, 9.01 at 2° from c and 250 normal to the ac plane, with a harmonic mean of 8.01. Their density-of-states mass, with all bands and valleys, is 6.63 mₑ. At the edge's own wavevector, the next band lies 0.25 eV higher. Among the states within 0.1 eV of the edge, that vertical distance falls to about 0.07 eV.", "Holes, whose edge lies at the zone-boundary point k = (0, 0, 0.5): 7.01 mₑ at 4° from the normal to the bc plane, 27.8 at 7° from the normal to the ac plane and 120 at 6° from c, with a harmonic mean of 16.1. Their density-of-states mass, with all bands and valleys, is 8.57 mₑ. At the edge's own wavevector, the next band lies 0.43 eV lower. Among the states within 0.1 eV of the edge, that vertical distance falls to about 0.17 eV.", "The remaining notes are on the crystal's structure and ground state.", "Its volume ends 8% smaller and its cell's a ends 6% shorter than in the measured structure from which it began. The calculation leaves out thermal and zero-point expansion."], "on_the_method": {"known_error": "We have no test on crystals of molecules or on bands as narrow as its electrons' and holes', whose masses depend strongly on the functional, and whose real carriers often hop as small polarons."}}, "run_times": {"this_property": ["r²SCAN+rVV10 single point with band energies, 4 runs (78 atoms, 18 k-points): from 57 s (bands at 46 k-points) to 2.5 min (bands at 320 k-points) on 16 vCPUs (Intel Xeon), summing to 7.0 min.", "BoltzTraP2, band interpolation and Boltzmann transport (78 atoms, 5 bands, 262 irreducible k-points): 3 s on 4 vCPUs (AMD EPYC).", "Together these used 1.9 vCPU-hours."]}}